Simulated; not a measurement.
{"formula": "Ag5In2Cl12", "space_group": "C2/m", "property": "Bader charges", "method": {"name": "r²SCAN+rVV10, with Bader's analysis of the density", "program": "our DFT code", "known_error": "In our tests on over 100 crystals, our DFT code's and VASP's mean charges of an element differed by 0.01 e in the median, and by about 0.3 e at most, in perchlorates, where our DFT code's match a calculation with all the electrons."}, "notes": ["Sites are numbered by element in the order of the structure's list, and are given only where an element's atoms differ by 0.05 e or more.", "A Bader charge is not an oxidation state: in a salt it's usually smaller, and in an alloy it also counts how the atoms share the space.", "Our own script averages the atoms' charges, and gives any maximum of the density on a bond between two like atoms of a non-metal or metalloid to those atoms.", "Electrons between the atoms, as in an electride, count as an atom's unless the density has a maximum there."], "caution": "The crystal's structure or ground state is in some doubt; see the notes after the results.", "values": {"mean_charges_e": {"Ag": 0.68, "In": 1.73, "Cl": -0.57}, "charges_of_unlike_sites_e": {"Ag1": 0.76, "Ag2": 0.67, "Ag3": 0.65, "Cl1": -0.6, "Cl2": -0.6, "Cl3": -0.53, "Cl4": -0.58}, "mean_basin_volumes_Å3": {"Ag": 18.9, "In": 13.6, "Cl": 27.3}}, "structure": {"cell": {"a": 13.661, "b": 7.36, "c": 9.22, "beta": 104.07}, "sites": [["Ag", "2a", 0, 0, 0], ["Ag", "4i", 0.2767, 0, 0.7997], ["Ag", "4i", 0.2923, 0, 0.1254], ["In", "4h", 0, 0.2506, 0.5], ["Cl", "4i", 0.0419, 0, 0.3331], ["Cl", "4i", 0.4623, 0, 0.6745], ["Cl", "8j", 0.13, 0.2437, 0.0262], ["Cl", "8j", 0.1795, 0.2612, 0.6388]], "relaxed_in": "r²SCAN+rVV10", "starting_structure": "a calculated one from the Alexandria database"}, "ground_state": {"method": "r²SCAN+rVV10", "program": "our DFT code", "energy_above_hull_meV_per_atom": 29, "magnetic_order": "none"}, "notes_on_the_results": {"notes": ["The remaining notes are on the crystal's structure and ground state.", "By the formula's charges, there are holes on its Ag or its anions, which r²SCAN+rVV10 may spread too far. So the real crystal may have moments or a gap, as most other salts with such holes do in our calculations."]}, "run_times": {"this_property": ["Our DFT code, r²SCAN+rVV10 single point with Bader charges (19 atoms, 245 k-points): 42 s on 16 vCPUs (Intel Xeon)."]}}